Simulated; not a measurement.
{"property": "migration barrier, by several methods", "host": "Al2O3", "host_structure": "θ-phase", "defect": "interstitial N", "charge": -1, "unpaired_electrons": 0, "definition": "The highest point of the lowest path that was found on which the guest can travel without end in at least one direction, counted from the defect's lowest form (a form is a relaxed local minimum), at a fixed charge and spin. As for diffusion in equilibrium, the path needn't pass through that form, though a guest that starts there has to get out of it first. The guest may take a host atom's site while that atom stays beside it (within 3.3 Å for the lowest form, unless the path has a lower one, and about 4.7 Å on the way, or 0.3 Å more in the larger cell). It leaves out the energy to form the defect, and any trapping at others. That path is r²SCAN's, for travel along [0 1 0]. A rough first look in r²SCAN tried the charges +3, +1, −1 and −3. This one was taken as the lowest of those over part of the gap. It needn't be the stable one at a given Fermi level.", "in_every_method": "The structures are r²SCAN's, in fixed supercells on the host's r²SCAN lattice, and the other methods' values are at those. A method shares the doubts of those that it builds on. There is no zero-point, thermal or spin–orbit term, and the two functionals have no added dispersion term. The values are for supercells with no spin polarisation, and a state with opposite moments on two parts of the defect can be lower. A charged cell has a uniform background, and no correction, which would nearly cancel in a barrier.", "check_against_measurements": "The only measured barriers of interstitials in oxides were of H, Li and He in TiO₂, SnO₂ and In₂O₃. The methods agreed far better with each other than with those. The search can miss a lower form or path, which no later method would mend, and a measured barrier can include trapping or be along a harder direction.", "methods": [{"method": "r²SCAN", "program": "dft", "how": "Plane-wave PAW DFT, on the host's r²SCAN lattice, with the supercell fixed and all atoms free. Forms were relaxed from many starts and joined by climbing-image elastic bands, in r²SCAN at 420 eV, in 100 sites with one mean-value k-point. The search then went on from its low forms and hops in 240 sites with the Γ point. In all it took 127 relaxations and 102 bands in r²SCAN. r²SCAN's barrier is from single points on the deciding structures, at 520 eV with one mean-value k-point. Those runs were made earlier, and aren't among the times below.", "known_error": "It missed 5 measured barriers in oxides by 0.42 eV on average (at worst 1.16 too low).", "barrier_eV": 0.91}, {"method": "HSE06", "program": "dft", "how": "r²SCAN's value, plus the change from r²SCAN to HSE06 in self-consistent single points, in 100 sites at 520 eV with one mean-value k-point.", "known_error": "It missed 5 measured barriers in oxides by 0.44 eV on average (at worst 1.17 too low).", "barrier_eV": 1.14}, {"method": "RPA+ on r²SCAN's orbitals", "program": "dft", "how": "r²SCAN's value, plus the change from r²SCAN to exact exchange with random-phase correlation and a local short-range correction, evaluated once on r²SCAN's orbitals. That is for the whole cell of 100 sites at 500 eV, without the cores' correlation, at the one k-point (½, ½, 0).", "known_error": "It missed 5 measured barriers in oxides by 0.47 eV on average (at worst 1.16 too low). Another k-point moved its change by up to 0.24 eV in a test with a small gap, and by 0.03 or less in four others.", "barrier_eV": 0.93, "each_run_with_its_scf": ["11.5 minutes on 32 vCPUs, with 18 GiB", "9.9 minutes on 32 vCPUs, with 18 GiB"]}, {"method": "RPA+ on HSE06's orbitals", "program": "dft", "how": "HSE06's value, plus the change from HSE06 to exact exchange with random-phase correlation and a local short-range correction, evaluated once on HSE06's orbitals. That is for the whole cell of 100 sites at 500 eV, without the cores' correlation, at the one k-point (½, ½, 0).", "known_error": "It missed 5 measured barriers in oxides by 0.47 eV on average (at worst 1.16 too low). Other k-points moved its change by up to 0.05 eV in five hops in Si and Ge.", "barrier_eV": 0.95, "each_run_with_its_scf": ["13.2 minutes on 32 vCPUs, with 28 GiB", "16.4 minutes on 32 vCPUs, with 28 GiB"]}, {"method": "CCSD(T) embedded in RPA+", "program": "dft", "how": "The value in RPA+ on HSE06's orbitals, plus the change when coupled cluster with singles, doubles and perturbative triples replaces it for 30 electrons on and around 1 N, 3 O and 5 Al, in the same cell and at the same k-point. It keeps about 8 to 11 virtual natural orbitals for each occupied one, with an MP2 correction for more. The rest of the crystal stays in RPA+.", "known_error": "It missed 5 measured barriers in oxides by 0.46 eV on average (at worst 1.13 too low). A larger region or more virtual orbitals moved it by up to 0.03 eV in five simple closed-shell hops.", "barrier_eV": 1.02, "each_run_with_its_scf_and_rpa": ["22.2 minutes on 32 vCPUs, with 28 GiB", "21.2 minutes on 32 vCPUs, with 28 GiB"]}], "warnings_in_those_runs": {"correlation_precision": "With these settings, the correlated method runs partly below double precision."}, "structures": {"about": "r²SCAN's places in the smaller cell, in Å, of the atoms near the change, at the minimum and then at the saddle, where like atoms are paired by nearness. The saddle needn't lie beside the minimum, so the arrows needn't show a single hop, and an atom's periodic image may be nearer to the guest than the place that is shown. A star marks CCSD(T)'s region.", "unit_cell_ang": [[11.807, 0.0, 0.0], [0.0, 2.909, 0.0], [-1.365, 0.0, 5.451]], "supercell_ang": [[4.539, -7.273, 5.451], [-4.539, -7.273, -5.451], [2.729, 0.0, -10.903]], "atoms": ["N* 0.00 0.00 0.00 → -1.15 0.73 0.65", "O* -1.45 0.00 0.05 → 0.38 -0.05 -0.11", "Al* 0.37 -1.49 -1.16 → 0.41 -1.50 -1.18", "Al* 0.48 0.00 1.78 → 0.28 0.07 1.70", "Al* 0.37 1.49 -1.16 → 0.38 1.50 -1.12", "Al* -2.62 1.37 -0.41 → -2.58 1.38 -0.40", "Al* -2.62 -1.37 -0.41 → -2.70 -1.42 -0.41", "O* -2.53 1.57 1.36 → -2.68 1.51 1.41", "O* -2.54 -1.57 1.36 → -2.40 -1.54 1.31", "O -3.73 0.00 -0.76 → -3.67 0.00 -0.74", "O -1.45 1.53 -1.83 → -1.44 1.49 -1.83", "O -1.45 -1.53 -1.83 → -1.45 -1.44 -1.71", "O 0.53 0.00 -2.52 → 0.53 -0.01 -2.53", "Al -2.68 0.00 2.35 → -2.68 -0.04 2.42", "O 2.21 -1.45 -0.76 → 2.25 -1.49 -0.83", "O 2.21 1.45 -0.76 → 2.24 1.50 -0.82", "O -0.85 0.00 2.99 → -0.87 -0.03 3.13", "O 0.02 2.91 0.04 → 0.10 2.99 -0.01", "O 1.40 -1.47 2.06 → 1.31 -1.39 2.03", "Al 3.16 0.00 -0.47 → 3.11 0.01 -0.48", "O 1.40 1.47 2.06 → 1.37 1.45 2.04", "Al 0.43 2.90 1.74 → 0.40 2.88 1.71", "O 0.02 -2.91 0.04 → 0.04 -2.90 0.03", "Al -1.29 0.00 -3.11 → -1.30 0.02 -3.10", "O -0.83 2.92 3.02 → -0.86 2.90 3.01", "Al -2.71 2.96 2.44 → -2.72 2.95 2.47"]}, "run_times": ["r²SCAN single point, in the DFT code, 2 runs (101 atoms): 10 s each on 16 vCPUs (AMD EPYC).", "HSE06 single point, in the DFT code, 2 runs (101 atoms): 29 to 32 s each on 16 vCPUs (AMD EPYC).", "RPA+ single point on r²SCAN's orbitals, in the DFT code, 2 runs (101 atoms): 598 to 692 s each on 32 vCPUs (AMD EPYC).", "RPA+ single point on HSE06's orbitals, in the DFT code, 2 runs (101 atoms): 792 to 986 s each on 32 vCPUs (AMD EPYC).", "CCSD(T) within RPA+ single point on HSE06's orbitals, in the DFT code, 2 runs (101 atoms): 1,274 to 1,334 s each on 32 vCPUs (AMD EPYC)."]}